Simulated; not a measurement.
{"formula": "CoPd8Zn2", "space_group": "C2/m", "property": "magnetic ground state among collinear orders", "method": {"name": "r²SCAN", "program": "dft", "known_error": "On metals of V to Ni other than oxides and halides in our tests, it told rightly whether a magnet has a net moment or is an antiferromagnet in 82 of 96, made strong magnets' net moments 14% too large on average, and gave moments to 13 of 22 that have no magnetic order. Its competing phases and elements may have used any of our builds. Put on one zero, their energies agreed within 0.13 meV per atom in nine of ten, but about one magnetic run in fifty ended in another state."}, "notes": ["The moments are spins alone, and a site's is that within a sphere whose radius is about 0.4 of its atom's shortest bond.", "A label such as Pd1 counts that element's sites, in the structure's order.", "Moments that are too large can reverse the polarisation's sign, as they do in iron.", "r²SCAN puts the magnetic metals Cr, Fe and Co too low in energy beside many of their compounds, so one that has been made can seem unstable, most of all where that element is among its competing phases.", "In our tests r²SCAN made most magnetic metals' net moments too large, a few by over half. A weak moment can be several times too large, and even a large one may not be real."], "caution": "Some of these results are doubtful; see the notes after them.", "values": {"magnetic_order": "ferromagnetic", "kind_of_order_is_decided_in_this_method": true, "net_moment_μB_per_formula_unit": 3.22, "magnetisation_T": 0.24, "site_moments_μB": {"Co": 2.33, "Pd1": 0.11, "Pd2": 0.16, "Pd3": 0.08, "Pd4": 0.17}, "spin_polarisation_at_fermi_level_percent": -56, "list_of_orders": [{"order": "parallel spins", "energy_meV_per_magnetic_atom": 0}, {"order": "spins opposed in none of the Co–Co pairs at 3.99 Å, none at 6.08 Å and half at 7.10 Å", "energy_meV_per_magnetic_atom": 9.4}, {"order": "spins opposed in none of the Co–Co pairs at 3.99 Å, none at 6.08 Å and all at 7.10 Å", "energy_meV_per_magnetic_atom": 20}, {"order": "spins opposed in none of the Co–Co pairs at 3.99 Å, all at 6.08 Å and none at 7.10 Å", "energy_meV_per_magnetic_atom": 35}, {"order": "spins opposed in all of the Co–Co pairs at 3.99 Å, all at 6.08 Å and half at 7.10 Å", "energy_meV_per_magnetic_atom": 43}]}, "structure": {"cell": {"a": 13.638, "b": 3.988, "c": 6.079, "beta": 106.69}, "sites": [["Co", "2a", 0, 0, 0], ["Pd", "4i", 0.098, 0, 0.457], ["Pd", "4i", 0.1774, 0, 0.9205], ["Pd", "4i", 0.3549, 0, 0.8006], ["Pd", "4i", 0.4571, 0, 0.2672], ["Zn", "4i", 0.2776, 0, 0.3521]], "relaxed_in": "r²SCAN", "starting_structure": "a calculated one from the Alexandria database"}, "ground_state": {"method": "r²SCAN", "program": "dft", "energy_above_hull_meV_per_atom": 32}, "notes_on_the_results": {"notes": ["By their coarse meshes of k-points, the list's energies can be several meV off.", "The polarisation is averaged over about 0.1 eV, and is negative since it favours the minority spin.", "This is the lowest state found from eight collinear starts. The list's distances and energies, per Co, are from rougher runs with fewer k-points, on the structure relaxed from parallel spins. With the two compared states relaxed and with the full k-points, the best other state of short period (spins opposed in none of the pairs at 3.99 Å, none at 6.08 Å and all at 7.10 Å) lies 16.6 meV per Co higher. An order that turns over less often, as with two layers up and two down, or unevenly, as with one spin in four, lies closer to parallel spins, at +7.6 meV per Co with the full k-points, but isn't counted as the best other state. The list leaves out further states, from +45 up."]}}